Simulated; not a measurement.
{"formula": "Y3IrGe3", "space_group": "C2/m", "property": "Mössbauer parameters", "of": {"nucleus": "193Ir"}, "method": {"name": "r²SCAN", "program": "dft", "known_error": "These runs use's own PAW data, which differ from the ground state's."}, "notes": ["Spin–orbit coupling is left out, which can move the gradients at and beside Ir. In our tests it moved some heavy elements' by next to nothing, and Bi's in Bi₂Se₃ by over half."], "structure": {"cell": {"a": 10.587, "b": 4.272, "c": 13.98, "beta": 109.78}, "sites": [["Y", "4i", 0.0303, 0, 0.38], ["Y", "4i", 0.1026, 0, 0.9226], ["Y", "4i", 0.2427, 0, 0.2326], ["Ir", "4i", 0.2509, 0, 0.6114], ["Ge", "4i", 0.358, 0, 0.4619], ["Ge", "4i", 0.3817, 0, 0.9258], ["Ge", "4i", 0.4668, 0, 0.7683]], "relaxed_in": "r²SCAN", "starting_structure": "a calculated one from the Alexandria database"}, "values": {"sites": {"Ir": {"isomer_shift_mm_per_s": 0.39, "quadrupole_splitting_mm_per_s": 3.47, "Vzz_1e21_V_per_m2": 22.0, "asymmetry": 0.36, "Vzz_axis": "towards a neighbouring Ge"}}}, "ground_state": {"method": "r²SCAN", "program": "dft", "energy_above_hull_meV_per_atom": 12, "magnetic_order": "none"}, "notes_on_the_results": {"notes": ["The parameters are for atoms at rest. Velocities are for the γ ray of 73 keV. The splitting has the sign of eQVzz, for the ground level's tabulated quadrupole moment Q of +751 mb (Stone, IAEA, INDC(NDS)-0833, 2021).", "By Löwdin's projections in the DFT code, Ir's d orbitals hold 8.10 electrons, and dxy + dx²−y² − (dxz + dyz)/2 − dz² is −0.03, with z along the axis of Vzz. These counts move charge from anions to cations, so they compare only between sites with like neighbours, and to about 0.03 electron. A positive imbalance makes Vzz more positive, but uneven p orbitals, which aren't counted, often outweigh it.", "The isomer shift is against Ir metal, from the density at the nucleus by a straight line that is fitted to the measured shifts of 7 sites. So few sites make the known error itself unsure, and five of them are complex ions, which we calculated in salts of our own choice."]}, "run_times": {"this_property": ["r²SCAN single point with electric field gradients (14 atoms, 735 k-points): 47 s on 16 vCPUs (Intel Xeon).", "r²SCAN single point with electric field gradients on a coarser k-mesh as a check (14 atoms, 288 k-points): 3.0 min on 4 vCPUs (Intel Xeon).", "r²SCAN single point (14 atoms, 288 k-points): 23 s on 16 vCPUs (AMD EPYC).", "Together these used 31 vCPU-minutes."]}}